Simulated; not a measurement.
{"formula": "Ca2IrCuAl4", "space_group": "Amm2", "property": "relaxed structure and formation energy", "method": {"name": "r²SCAN", "program": "dft", "known_error": "On alloys and other crystals with few anions or none in our tests, it missed measured formation enthalpies by 0.05 eV per atom and volumes by 1.5% on average. Its competing phases and elements may have used any of our builds. Put on one zero, their energies agreed within 0.13 meV per atom in nine of ten, but about one magnetic run in fifty ended in another state."}, "notes": ["A learned potential took the relaxation's first steps, and DFT finished it. No distortion of lower symmetry was looked for, except any that an order of spins or orbitals brings, so the crystal may be unstable against one.", "The values with spin–orbit coupling rest on a further run, with no atom moved. All the others leave it out.", "The hull is built from a list of measured and predicted phases of these elements, in the same method. Most of those were relaxed by a learned potential and then loosely by DFT, which in a few left the potential's cell as it was.", "In our tests the cohesive energies of 22 transition metals missed by 0.4 eV per atom on average, and a compound carries its elements' errors in proportion.", "The states at the Fermi level are averaged over about 0.1 eV.", "A label such as Ca1 counts that element's sites, in the structure's order.", "The formation energy is relative to fcc Ca, fcc Ir, fcc Cu and fcc Al.", "Our list of phases has no other structure of this formula, so none was compared."], "values": {"formation_energy_eV_per_atom": -0.571, "energy_above_hull_meV_per_atom": 17, "cohesive_energy_eV_per_atom": 4.26, "band_gap_eV": 0.0, "states_at_fermi_level_per_eV_per_atom": 0.38, "unenhanced_sommerfeld_coefficient_mJ_per_K2_per_mol_of_atoms": 0.91, "density_g_per_cm3": 4.72, "volume_Å3_per_atom": 19.51, "magnetic_order": "none", "formation_energy_with_spin_orbit_eV_per_atom": -0.566, "band_gap_with_spin_orbit_eV": 0.0, "states_at_fermi_level_with_spin_orbit_per_eV_per_atom": 0.39, "dimensions_of_bonding": 3, "is_polar": true, "nearest_neighbours_Å": {"Cu–Al": 2.5, "Ir–Al": 2.53, "Ca–Ir": 2.89, "Ca–Cu": 2.9}, "neighbours": {"Ca1": "3 Ir (1 at 2.89 and 2 at 3.16 Å), 10 Al (2 at 3.23, 4 at 3.25 and 4 at 3.43 Å) and 2 Ca at 3.76 Å", "Ca2": "3 Cu (1 at 2.90 and 2 at 3.15 Å), 10 Al (2 at 3.24, 4 at 3.25 and 4 at 3.40 Å) and 2 Ca at 3.76 Å", "Ir": "6 Al (2 at 2.53 and 4 at 2.54 Å) and 3 Ca (1 at 2.89 and 2 at 3.16 Å)", "Cu": "6 Al (2 at 2.50 and 4 at 2.54 Å) and 3 Ca (1 at 2.90 and 2 at 3.15 Å)", "Al1": "1 Cu at 2.50 Å, 2 Ir at 2.54 Å, 3 Al (1 at 2.75 and 2 at 2.83 Å) and 5 Ca (1 at 3.23, 2 at 3.25 and 2 at 3.43 Å)", "Al2": "1 Ir at 2.53 Å, 2 Cu at 2.54 Å, 3 Al (1 at 2.72 and 2 at 2.83 Å) and 5 Ca (1 at 3.24, 2 at 3.25 and 2 at 3.40 Å)"}, "lowest_mixture_of_other_formulas": [{"formula": "Ca6Ir7Al16", "space_group": "Fm-3m", "share_of_atoms": 0.382, "formation_energy_eV_per_atom": -0.821, "structure_is_by_analogy": true}, {"formula": "CaCuAl2", "space_group": "Cmcm", "share_of_atoms": 0.342, "formation_energy_eV_per_atom": -0.362, "structure_is_by_analogy": true}, {"formula": "Ca2IrAl3", "space_group": "P6_3/mmc", "share_of_atoms": 0.197, "formation_energy_eV_per_atom": -0.649, "structure_is_from": "OQMD"}, {"formula": "CaCu2Al", "space_group": "P6_3/mmc", "share_of_atoms": 0.079, "formation_energy_eV_per_atom": -0.279, "structure_is_from": "Alexandria"}], "energy_above_that_mixture_meV_per_atom": 17}, "structure": {"cell": {"a": 7.151, "b": 4.128, "c": 10.572}, "sites": [["Ca", "2a", 0, 0, 0], ["Ca", "2b", 0.5, 0, 0.1105], ["Ir", "2a", 0, 0, 0.2737], ["Cu", "2b", 0.5, 0, 0.8357], ["Al", "4c", 0.1923, 0, 0.724], ["Al", "4c", 0.3097, 0, 0.3891]], "relaxed_in": "r²SCAN", "before_relaxation": {"source": "a calculated one from the Open Quantum Materials Database", "space_group": "Amm2", "cell": {"a": 7.178, "b": 4.149, "c": 10.499}, "sites": [["Ca", "2a", 0, 0, 0], ["Ca", "2b", 0.5, 0, 0.1139], ["Ir", "2a", 0, 0, 0.2759], ["Cu", "2b", 0.5, 0, 0.8379], ["Al", "4c", 0.1926, 0, 0.7213], ["Al", "4c", 0.3084, 0, 0.3953]]}}, "notes_on_the_results": {"notes": ["No moments survive from a start with parallel spins."]}, "run_times": {"relaxation_and_ground_state": ["The learned potential PET-MAD, first guess at the structure, which DFT may not use (8 atoms): 11 s on 4 vCPUs (AMD EPYC).", "r²SCAN single point, 4 runs (8 atoms): from 13 s (72 k-points, spin-polarised) to 25 s (576 k-points) on 4 vCPUs (AMD EPYC), summing to 69 s.", "r²SCAN relaxation, 2 runs (8 atoms): 10 s (240 k-points, 5 steps) and 13 s (576 k-points, 4 steps) on 16 vCPUs (AMD EPYC).", "r²SCAN single point with band energies (8 atoms, 288 k-points, bands at 244 k-points): 14 s on 16 vCPUs (AMD EPYC).", "r²SCAN single point with density of states (8 atoms, 108 k-points, 864-point k-mesh for the density of states): 19 s on 4 vCPUs (AMD EPYC).", "r²SCAN+SOC single point with density of states (8 atoms, 108 k-points, 864-point k-mesh for the density of states): 25 s on 16 vCPUs (AMD EPYC).", "Together these used 23 vCPU-minutes."]}}